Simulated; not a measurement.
{"formula": "Sn(IO3)4", "space_group": "P-1", "property": "refractive index and optical absorption", "method": {"name": "r²SCAN+rVV10 by independent particles, moved to HSE06's gap, without excitons, local fields, phonons or spin–orbit coupling", "program": "dft", "known_error": "In our tests on 54 crystals with direct gaps over 1.2 eV, it missed the refractive index measured below the gap by 3% on average, while Abbe numbers were about a quarter too high, and absorption near the edge was often only half the measured."}, "notes": ["Local fields would lower the index and the absorption most for light polarised perpendicular to its layers. In our tests on four layered semiconductors, that index less the one within the layers was 0.2 to 0.6 too high, so a large birefringence may be half the real one, and a small one many times too small or of the wrong sign. If p, d or f levels of I form a band edge, spin–orbit coupling mixes them, which can brighten a weak or forbidden transition, though not one that parity forbids, and can shrink the spread between polarisations.", "Coordinates of k are in the reciprocal axes of the conventional cell.", "The remaining notes are on the crystal's structure and ground state.", "The gap in r²SCAN+rVV10 is typically 20 to 30% too narrow, by our tests."], "structure": {"cell": {"a": 5.054, "b": 6.196, "c": 8.338, "alpha": 88.43, "beta": 88.81, "gamma": 89.26}, "sites": [["Sn", "1a", 0, 0, 0], ["I", "2i", 0.0142, 0.2946, 0.6544], ["I", "2i", 0.4969, 0.2293, 0.2598], ["O", "2i", 0.1435, 0.2515, 0.8605], ["O", "2i", 0.1585, 0.563, 0.6209], ["O", "2i", 0.2143, 0.0563, 0.2], ["O", "2i", 0.2672, 0.1377, 0.5533], ["O", "2i", 0.3057, 0.7996, 0.9261], ["O", "2i", 0.3479, 0.4818, 0.2094]], "relaxed_in": "r²SCAN+rVV10", "starting_structure": "a measured one from the Crystallography Open Database"}, "values": {"refractive_index_at_long_wavelengths": 2.04, "electronic_permittivity": 4.17, "refractive_index_at_589_nm": 2.1, "refractive_index_at_589_nm_by_polarisation": {"at 36° from a": 2.01, "at 45° from c": 2.12, "at 24° from b": 2.18}, "birefringence_at_long_wavelengths": 0.151, "birefringence_at_589_nm": 0.169, "abbe_number": 24, "onset_of_direct_absorption_at_1_per_μm_eV": 4.4, "onset_above_band_gap_eV": 0.19, "onset_of_direct_absorption_at_10_per_μm_eV": 4.73, "direct_absorption_at_589_nm_per_μm": 0, "efficiency_of_an_ideal_solar_cell_0.5_μm_thick_by_direct_absorption_percent": 0.0}, "ground_state": {"method": "r²SCAN+rVV10", "program": "dft", "energy_above_hull_meV_per_atom": 4, "magnetic_order": "none"}, "notes_on_the_results": {"notes": ["Every transition is moved up by 0.88 eV, which makes the least direct gap 4.39 eV, as in HSE06. The band gap in HSE06 is 4.21 eV, and without phonons nothing is absorbed between the two.", "The transition across r²SCAN+rVV10's least direct gap, at a point near k = (0.34, 0.46, −0.08), is weak: its Kane energy 2|p|²/m is 0.52 eV, as a mean over polarisations. The first transition at that point whose mean Kane energy is 1 eV or more lies 1.05 eV higher.", "Some polarisation reaches 1 per μm at 4.39 eV, and at 4.55 eV all of them do, a spread of 0.16 eV. The first polarisation lies at 40° from c and the last at 38° from b, 81° apart.", "Up to 11 eV, the mean ε₂, smoothed, has peaks of 6.0 at 5.8 eV and 5.3 at 7.5 eV.", "The onsets share the error of HSE06's gap. In our tests on crystals other than halides to which it gave 4 to 6 eV, HSE06 missed 14 measured band gaps by 0.4 eV on average, nearly always too narrow, and 28 edges of absorption by as much, either way."]}, "run_times": {"this_property": ["HSE06 single point with band energies (17 atoms, 24 k-points, bands at 7 k-points): 35 s on 16 vCPUs (AMD EPYC).", "r²SCAN+rVV10 single point with independent-particle optics, 2 runs (17 atoms, 72 k-points): 17 s (1 k-point for the optics, 31 empty bands) and 2.9 min (55 empty bands) on 16 vCPUs (AMD EPYC).", "Together these used 60 vCPU-minutes."]}}